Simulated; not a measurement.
{"series": "Ions by the loss of X from TiCpX2, in the gas", "what_changes": "the ligand X", "about": "These values are gathered from the members' own records, and the series may have further members that aren't given here. A pair of members is compared in the methods that have both. The methods disagree on it if two put it in opposite orders, each by more than any stated margin, and it's otherwise too close to tell if one is within that margin. Signs are counted likewise. A percentage is null where the mean size is within the margin. Agreement between methods doesn't show that they're right.", "quantities": [{"quantity": "the threshold at 0 K of dissociative attachment, with the electron on what is lost, in eV", "methods_and_checks": ["A threshold is the least energy that an electron has to bring for the parts at rest, with no barrier or resonance calculated, and a negative one means that the step gives out energy. Single points in PySCF, in a triple-zeta basis with diffuse functions (quadruple zeta for CCSD(T)), on ωB97X-D3(BJ) structures, with a shared spin–orbit shift and, unless the value is vertical, zero-point energy. A member may never have been made. Each ion has the lowest form that any start reached. Other isomers weren't searched for, and may lie lower. Thresholds of attachment aren't checked against measurements."], "members": [{"member": "e⁻ + TiCpH2 → TiCpH + H⁻ (X = H)", "ωB97M-V": 1.66, "PBE0-D3(BJ)": 1.73, "r²SCAN-D4": 1.77, "B2GP-PLYP-D3(BJ)": 1.87, "CCSD(T)": 1.81}, {"member": "e⁻ + TiCpMe2 → TiCpMe + CH3⁻ (X = Me)", "ωB97M-V": 2.44, "PBE0-D3(BJ)": 2.5, "r²SCAN-D4": 2.56, "B2GP-PLYP-D3(BJ)": 2.52, "CCSD(T)": 2.54}, {"member": "e⁻ + TiCpF2 → TiCpF + F⁻ (X = F)", "ωB97M-V": 2.77, "PBE0-D3(BJ)": 2.79, "r²SCAN-D4": 2.98, "B2GP-PLYP-D3(BJ)": 2.78, "CCSD(T)": 2.92}, {"member": "e⁻ + TiCpCl2 → TiCpCl + Cl⁻ (X = Cl)", "ωB97M-V": 0.78, "PBE0-D3(BJ)": 0.89, "r²SCAN-D4": 1.02, "B2GP-PLYP-D3(BJ)": 0.98, "CCSD(T)": 1.03}, {"member": "e⁻ + TiCpBr2 → TiCpBr + Br⁻ (X = Br)", "ωB97M-V": 0.34, "PBE0-D3(BJ)": 0.48, "r²SCAN-D4": 0.6, "B2GP-PLYP-D3(BJ)": 0.62, "CCSD(T)": 0.6}, {"member": "e⁻ + TiCp(NH2)2 → TiCp(NH2) + NH2⁻ (X = NH2, amido)", "ωB97M-V": 3.19, "PBE0-D3(BJ)": 3.23, "r²SCAN-D4": 3.29, "B2GP-PLYP-D3(BJ)": 3.25, "CCSD(T)": 3.3}, {"member": "e⁻ + TiCp(OH)2 → TiCp(OH) + OH⁻ (X = OH, hydroxo)", "ωB97M-V": 3.11, "PBE0-D3(BJ)": 3.16, "r²SCAN-D4": 3.29, "B2GP-PLYP-D3(BJ)": 3.13, "CCSD(T)": 3.21}, {"member": "e⁻ + TiCp(OMe)2 → TiCp(OMe) + OCH3⁻ (X = OMe, methoxo)", "ωB97M-V": 2.87, "PBE0-D3(BJ)": 2.87, "r²SCAN-D4": 2.99, "B2GP-PLYP-D3(BJ)": 2.98}], "agreement": {"margin": 0.05, "all methods": {"on_each_member's_sign": {"agree": 8, "disagree": 0}, "on_each_pair's_order": {"agree": 26, "disagree": 0, "too_close_to_tell": 2}}, "PBE0-D3(BJ) against ωB97M-V": {"on_each_member's_sign": {"agree": 8, "disagree": 0}, "on_each_pair's_order": {"agree": 28, "disagree": 0}, "mean_difference": 0.0613, "mean_absolute_difference_as_percent_of_the_mean_size": 2.9, "mean_absolute_difference_in_changes_between_members_as_percent_of_their_mean_size": 4.3}, "r²SCAN-D4 against ωB97M-V": {"on_each_member's_sign": {"agree": 8, "disagree": 0}, "on_each_pair's_order": {"agree": 26, "disagree": 0, "too_close_to_tell": 2}, "mean_difference": 0.168, "mean_absolute_difference_as_percent_of_the_mean_size": 7.8, "mean_absolute_difference_in_changes_between_members_as_percent_of_their_mean_size": 5.9}, "B2GP-PLYP-D3(BJ) against ωB97M-V": {"on_each_member's_sign": {"agree": 8, "disagree": 0}, "on_each_pair's_order": {"agree": 28, "disagree": 0}, "mean_difference": 0.121, "mean_absolute_difference_as_percent_of_the_mean_size": 5.7, "mean_absolute_difference_in_changes_between_members_as_percent_of_their_mean_size": 9.3}, "CCSD(T) against ωB97M-V": {"on_each_member's_sign": {"agree": 7, "disagree": 0}, "on_each_pair's_order": {"agree": 21, "disagree": 0}, "mean_difference": 0.16, "mean_absolute_difference_as_percent_of_the_mean_size": 7.8, "mean_absolute_difference_in_changes_between_members_as_percent_of_their_mean_size": 5.7}}}, {"quantity": "the threshold at 0 K of dissociative ionisation, in eV", "methods_and_checks": ["A threshold is the least energy that an electron has to bring for the parts at rest, with no barrier or resonance calculated, and a negative one means that the step gives out energy. Single points in PySCF, in a triple-zeta basis with diffuse functions (quadruple zeta for CCSD(T)), on ωB97X-D3(BJ) structures, with a shared spin–orbit shift and, unless the value is vertical, zero-point energy. A member may never have been made. Each ion has the lowest form that any start reached. Other isomers weren't searched for, and may lie lower. The check that follows covers only the members that are marked as within it. On 16 measured thresholds of dissociative ionisation (of halomethanes, three hydrides and three carbonyls), ωB97M-V is off by a mean of 0.25 eV (2.1%), which passes the limit of 3% that was set beforehand, as do its trends."], "members": [{"member": "e⁻ + TiCpH2 → TiCpH⁺ + H + 2 e⁻ (X = H)", "ωB97M-V": 9.04, "PBE0-D3(BJ)": 8.89, "r²SCAN-D4": 8.99, "B2GP-PLYP-D3(BJ)": 8.97, "CCSD(T)": 9.16}, {"member": "e⁻ + TiCpMe2 → TiCpMe⁺ + CH3 + 2 e⁻ (X = Me)", "ωB97M-V": 8.7, "PBE0-D3(BJ)": 8.58, "r²SCAN-D4": 8.54, "B2GP-PLYP-D3(BJ)": 8.67, "CCSD(T)": 8.86}, {"member": "e⁻ + TiCpF2 → TiCpF⁺ + F + 2 e⁻ (X = F)", "ωB97M-V": 12.53, "PBE0-D3(BJ)": 12.42, "r²SCAN-D4": 12.69, "B2GP-PLYP-D3(BJ)": 12.55, "CCSD(T)": 12.72}, {"member": "e⁻ + TiCpCl2 → TiCpCl⁺ + Cl + 2 e⁻ (X = Cl)", "ωB97M-V": 11.17, "PBE0-D3(BJ)": 11.15, "r²SCAN-D4": 11.32, "B2GP-PLYP-D3(BJ)": 11.21, "CCSD(T)": 11.33}, {"member": "e⁻ + TiCpBr2 → TiCpBr⁺ + Br + 2 e⁻ (X = Br)", "ωB97M-V": 10.44, "PBE0-D3(BJ)": 10.52, "r²SCAN-D4": 10.68, "B2GP-PLYP-D3(BJ)": 10.6, "CCSD(T)": 10.67}, {"member": "e⁻ + TiCp(NH2)2 → TiCp(NH2)⁺ + NH2 + 2 e⁻ (X = NH2, amido)", "ωB97M-V": 9.86, "PBE0-D3(BJ)": 9.75, "r²SCAN-D4": 9.81, "B2GP-PLYP-D3(BJ)": 9.88, "CCSD(T)": 10.06}, {"member": "e⁻ + TiCp(OH)2 → TiCp(OH)⁺ + OH + 2 e⁻ (X = OH, hydroxo)", "ωB97M-V": 10.89, "PBE0-D3(BJ)": 10.8, "r²SCAN-D4": 11.0, "B2GP-PLYP-D3(BJ)": 10.92, "CCSD(T)": 11.11}, {"member": "e⁻ + TiCp(OMe)2 → TiCp(OMe)⁺ + OCH3 + 2 e⁻ (X = OMe, methoxo)", "ωB97M-V": 10.28, "PBE0-D3(BJ)": 10.18, "r²SCAN-D4": 10.34, "B2GP-PLYP-D3(BJ)": 10.38}], "agreement": {"margin": 0.05, "all methods": {"on_each_member's_sign": {"agree": 8, "disagree": 0}, "on_each_pair's_order": {"agree": 28, "disagree": 0}}, "PBE0-D3(BJ) against ωB97M-V": {"on_each_member's_sign": {"agree": 8, "disagree": 0}, "on_each_pair's_order": {"agree": 28, "disagree": 0}, "mean_difference": -0.0775, "mean_absolute_difference_as_percent_of_the_mean_size": 0.9, "mean_absolute_difference_in_changes_between_members_as_percent_of_their_mean_size": 5.4}, "r²SCAN-D4 against ωB97M-V": {"on_each_member's_sign": {"agree": 8, "disagree": 0}, "on_each_pair's_order": {"agree": 28, "disagree": 0}, "mean_difference": 0.0575, "mean_absolute_difference_as_percent_of_the_mean_size": 1.2, "mean_absolute_difference_in_changes_between_members_as_percent_of_their_mean_size": 11.1}, "B2GP-PLYP-D3(BJ) against ωB97M-V": {"on_each_member's_sign": {"agree": 8, "disagree": 0}, "on_each_pair's_order": {"agree": 28, "disagree": 0}, "mean_difference": 0.0338, "mean_absolute_difference_as_percent_of_the_mean_size": 0.6, "mean_absolute_difference_in_changes_between_members_as_percent_of_their_mean_size": 5.7}, "CCSD(T) against ωB97M-V": {"on_each_member's_sign": {"agree": 7, "disagree": 0}, "on_each_pair's_order": {"agree": 21, "disagree": 0}, "mean_difference": 0.183, "mean_absolute_difference_as_percent_of_the_mean_size": 1.8, "mean_absolute_difference_in_changes_between_members_as_percent_of_their_mean_size": 2.9}}}, {"quantity": "the threshold at 0 K of dissociative attachment, with the electron on what remains, in eV", "methods_and_checks": ["A threshold is the least energy that an electron has to bring for the parts at rest, with no barrier or resonance calculated, and a negative one means that the step gives out energy. Single points in PySCF, in a triple-zeta basis with diffuse functions (quadruple zeta for CCSD(T)), on ωB97X-D3(BJ) structures, with a shared spin–orbit shift and, unless the value is vertical, zero-point energy. A member may never have been made. Each ion has the lowest form that any start reached. Other isomers weren't searched for, and may lie lower. Thresholds of attachment aren't checked against measurements."], "members": [{"member": "e⁻ + TiCpH2 → TiCpH⁻ + H (X = H)", "note": "The doublet of TiCpH⁻ lies too close to its quartet to be sure of its spin.", "ωB97M-V": 2.25, "PBE0-D3(BJ)": 1.95, "r²SCAN-D4": 1.94, "B2GP-PLYP-D3(BJ)": 2.16, "CCSD(T)": 2.29}, {"member": "e⁻ + TiCpMe2 → TiCpMe⁻ + CH3 (X = Me)", "note": "The doublet of TiCpMe⁻ lies too close to its quartet to be sure of its spin.", "ωB97M-V": 2.35, "PBE0-D3(BJ)": 2.1, "r²SCAN-D4": 1.97, "B2GP-PLYP-D3(BJ)": 2.26, "CCSD(T)": 2.34}, {"member": "e⁻ + TiCpF2 → TiCpF⁻ + F (X = F)", "note": "The doublet of TiCpF⁻ lies too close to its quartet to be sure of its spin.", "ωB97M-V": 5.82, "PBE0-D3(BJ)": 5.52, "r²SCAN-D4": 5.7, "B2GP-PLYP-D3(BJ)": 5.83, "CCSD(T)": 5.87}, {"member": "e⁻ + TiCpCl2 → TiCpCl⁻ + Cl (X = Cl)", "note": "The doublet of TiCpCl⁻ lies too close to its quartet to be sure of its spin.", "ωB97M-V": 3.89, "PBE0-D3(BJ)": 3.78, "r²SCAN-D4": 3.86, "B2GP-PLYP-D3(BJ)": 3.97, "CCSD(T)": 4.01}, {"member": "e⁻ + TiCpBr2 → TiCpBr⁻ + Br (X = Br)", "note": "The doublet of TiCpBr⁻ lies too close to its quartet to be sure of its spin.", "ωB97M-V": 3.04, "PBE0-D3(BJ)": 3.05, "r²SCAN-D4": 3.14, "B2GP-PLYP-D3(BJ)": 3.27, "CCSD(T)": 3.25}, {"member": "e⁻ + TiCp(NH2)2 → TiCp(NH2)⁻ + NH2 (X = NH2, amido)", "note": "The methods disagree on the spin of TiCp(NH2)⁻: the quartet is lower in PBE0-D3(BJ) and r²SCAN-D4, by up to 0.16 eV. The relaxed TiCp(NH2)⁻ is taken as the doublet in every method. In ωB97M-V, TiCp(NH2)⁻ is a mixture of spins (⟨S²⟩ is 1.43, against 0.75 for a pure doublet), and no energy is corrected for that.", "ωB97M-V": 3.86, "PBE0-D3(BJ)": 3.78, "r²SCAN-D4": 3.77, "B2GP-PLYP-D3(BJ)": 4.01, "CCSD(T)": 4.01}], "agreement": {"margin": 0.05, "all methods": {"on_each_member's_sign": {"agree": 6, "disagree": 0}, "on_each_pair's_order": {"agree": 13, "disagree": 0, "too_close_to_tell": 2}}, "PBE0-D3(BJ) against ωB97M-V": {"on_each_member's_sign": {"agree": 6, "disagree": 0}, "on_each_pair's_order": {"agree": 14, "disagree": 0, "too_close_to_tell": 1}, "mean_difference": -0.172, "mean_absolute_difference_as_percent_of_the_mean_size": 5.0, "mean_absolute_difference_in_changes_between_members_as_percent_of_their_mean_size": 10.1}, "r²SCAN-D4 against ωB97M-V": {"on_each_member's_sign": {"agree": 6, "disagree": 0}, "on_each_pair's_order": {"agree": 13, "disagree": 0, "too_close_to_tell": 2}, "mean_difference": -0.138, "mean_absolute_difference_as_percent_of_the_mean_size": 4.9, "mean_absolute_difference_in_changes_between_members_as_percent_of_their_mean_size": 14.0}, "B2GP-PLYP-D3(BJ) against ωB97M-V": {"on_each_member's_sign": {"agree": 6, "disagree": 0}, "on_each_pair's_order": {"agree": 14, "disagree": 0, "too_close_to_tell": 1}, "mean_difference": 0.0483, "mean_absolute_difference_as_percent_of_the_mean_size": 3.1, "mean_absolute_difference_in_changes_between_members_as_percent_of_their_mean_size": 10.3}, "CCSD(T) against ωB97M-V": {"on_each_member's_sign": {"agree": 6, "disagree": 0}, "on_each_pair's_order": {"agree": 13, "disagree": 0, "too_close_to_tell": 2}, "mean_difference": 0.0933, "mean_absolute_difference_as_percent_of_the_mean_size": 2.7, "mean_absolute_difference_in_changes_between_members_as_percent_of_their_mean_size": 6.4}}}]}